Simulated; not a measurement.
{"formula": "Cs4Sn2Te7", "space_group": "C2/c", "property": "refractive index and optical absorption", "method": {"name": "r²SCAN+rVV10 by independent particles, moved to HSE06's gap, without excitons, local fields, phonons or spin–orbit coupling", "program": "dft", "known_error": "In our tests on 54 crystals with direct gaps over 1.2 eV, it missed the refractive index measured below the gap by 3% on average, while Abbe numbers were about a quarter too high, and absorption near the edge was often only half the measured."}, "notes": ["Local fields, which are strong in a molecule or a molecular ion, would lower the index most along its bonds, and can halve the birefringence. If p, d or f levels of Te form a band edge, spin–orbit coupling mixes them, which can brighten a weak or forbidden transition, though not one that parity forbids, and can shrink the spread between polarisations.", "The onsets share the error of HSE06's gap. In our tests on 150 semiconductors to which it gave 1 to 4 eV, HSE06 missed the measured gap by 0.3 eV on average, and was up to about 1 eV too narrow in ionic ones.", "The remaining notes are on the crystal's structure and ground state.", "The gap in r²SCAN+rVV10 is typically 20 to 30% too narrow, by our tests.", "With spin–orbit coupling a gap in r²SCAN+rVV10 is usually too narrow, so it needn't be nearer the real one than the gap without."], "caution": "Some of these results are doubtful; see the notes after them.", "values": {"refractive_index_at_long_wavelengths": 2.43, "electronic_permittivity": 5.9, "refractive_index_at_589_nm": 3.06, "refractive_index_at_589_nm_by_polarisation": {"along b": 2.86, "along c": 2.92, "perpendicular to the bc plane": 3.38}, "birefringence_at_long_wavelengths": 0.278, "birefringence_at_589_nm": 0.524, "abbe_number": null, "onset_of_direct_absorption_at_1_per_μm_eV": 1.97, "onset_above_band_gap_eV": 0.03, "onset_of_direct_absorption_at_10_per_μm_eV": 2.24, "direct_absorption_at_589_nm_per_μm": 3.7, "efficiency_of_an_ideal_solar_cell_0.5_μm_thick_by_direct_absorption_percent": 22.8}, "structure": {"cell": {"a": 16.515, "b": 7.838, "c": 19.025, "beta": 105.84}, "sites": [["Cs", "8f", 0.0915, 0.2261, 0.4366], ["Cs", "8f", 0.2429, 0.2116, 0.8532], ["Sn", "8f", 0.0471, 0.2691, 0.6526], ["Te", "4e", 0, 0.9594, 0.25], ["Te", "8f", 0.0776, 0.429, 0.2371], ["Te", "8f", 0.0853, 0.2797, 0.9674], ["Te", "8f", 0.2047, 0.2019, 0.6431]], "relaxed_in": "r²SCAN+rVV10", "starting_structure": "a calculated one from the Materials Project"}, "ground_state": {"method": "r²SCAN+rVV10", "program": "dft", "energy_above_hull_meV_per_atom": 6, "magnetic_order": "none"}, "notes_on_the_results": {"notes": ["Every transition is moved up by 0.43 eV, which makes the least direct gap 1.94 eV, as in HSE06. That is also its band gap.", "The transition across r²SCAN+rVV10's least direct gap, at Γ, is weak: its Kane energy 2|p|²/m is 0.30 eV, as a mean over polarisations. Several states lie at each end, and the Kane energy is summed over those at one end. The first transition at that point whose mean Kane energy is 1 eV or more lies 0.43 eV higher.", "Some polarisation reaches 1 per μm at 1.94 eV, and at 2.09 eV all of them do, a spread of 0.14 eV. The first polarisation lies along b and the last at 31° from c, 90° apart.", "Up to 9 eV, the mean ε₂, smoothed by 0.1 eV, has peaks of 5.1 at 2.6 eV, 7.6 at 4.7 eV and 6.9 at 5.8 eV.", "Light of 589 nm lies above the direct gap, so the index there is the real part of a complex one, which we haven't tested and which can change fast with the wavelength. The mean index rises by 0.1587 from 656 to 486 nm, for an Abbe number of 13.0, which doesn't count, since the crystal absorbs at or near those wavelengths.", "Sunlight (AM1.5G) offers 16.1 mA/cm² above the band gap of 1.94 eV, of which a film 500 nm thick on a mirror, with no reflection at its front, absorbs 15.2. With only the radiative loss of a perfect absorber with that gap, a film's efficiency would be 22.8%.", "Spin–orbit coupling, which is left out, narrows the least direct gap by 0.15 eV, and may move the onsets by as much.", "The remaining notes are on the crystal's structure and ground state.", "The ground state's band edges weren't searched for again with spin–orbit coupling, so its gap with that may be too wide."]}, "run_times": {"this_property": ["HSE06 single point with band energies (26 atoms, 5 k-points, bands at 7 k-points): 66 s on 32 vCPUs (AMD EPYC).", "r²SCAN+rVV10 single point with independent-particle optics (26 atoms, 25 k-points, 369 bands, k·p interpolation between the k-points): 1.8 min on 16 vCPUs (AMD EPYC).", "r²SCAN+rVV10 single point with independent-particle optics (26 atoms, 25 k-points, 1 k-point for the optics, 60 empty bands): 56 s on 16 vCPUs (AMD EPYC).", "Together these used 78 vCPU-minutes."]}}